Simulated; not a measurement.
{"formula": "CdS", "space_group": "P6_3mc", "property": "a dopant's or impurity's charge states, levels and formation energy", "of": {"defect": "interstitial K"}, "series": ["Guests between the atoms in CdS (P6_3mc)", "K between the atoms in different crystals"], "results": {"r²SCAN+rVV10": {"method": {"name": "r²SCAN+rVV10 supercell at one k-point, searched from several starting structures in PBEsol, corrected for its size, and set against HSE06's band edges, with the energies of the states that are stable or nearly so from a larger supercell of 96 atoms", "program": "VASP 6.6.1 for the supercells and the alignment of the band edges, and our DFT code for the host's permittivities, gap in HSE06 and competing phases, with our own scripts for the search, the relaxations and the size correction", "known_error": "As it's run here, against 10 measured levels of interstitials (all in Si or Ge), this method was 0.08 eV off on average, or 7% of the gap (18% at worst), where guessing mid-gap is 27% off. Any that it didn't find in the gap (2) count as at its edge. That passed our mark. The tests of the method as it's run here weren't blind: the calculation, and our rules for which values count, were refined after results on those cases had been seen, though nothing was fitted to them. Formation energies were checked only for 8 interstitial 3d metals in Si, and were 0.43 eV (16%) from measured ones on average, and mostly too low.", "formation_energies": "They are VASP's, all lowered by 0.02 eV, which is our DFT code's difference from it on single points at a charge of +1, each with its own elements. That is because VASP's PAW files here are lighter."}, "values": {"host_band_gap_in_HSE06_eV": 2.23, "stable_charges": [1, 0], "transition_levels": [{"charges": "+1/0", "rests_on": "a hydrogen-like model with r²SCAN's band mass", "above_valence_band_eV": 2.2, "below_conduction_band_eV": 0.03, "kind": "shallow donor"}], "formation_energy_with_fermi_level_at_valence_band_top_eV": {"+1": -1.95, "0": 0.25}, "formation_energy_with_fermi_level_in_mid_gap_eV": -0.83, "growth_for_these_energies": {"chemical_potentials_from_elements_at_0_K_eV": {"K": 0.0}}}, "bader_charges": {"method": "Bader's partition of r²SCAN+rVV10's density in our DFT code, on VASP's structures and spins, in units of e. They are usually much smaller than formal charges.", "by_the_cell's_charge": {"+1": {"guest": 0.72, "nearest_neighbours": [{"element": "Cd", "count": 6, "mean_charge": 0.93, "in_the_perfect_crystal": 0.94}, {"element": "S", "count": 6, "mean_charge": -0.96, "in_the_perfect_crystal": -0.94}]}}}, "second_code": {"method": "Our DFT code repeated the stable states in r²SCAN+rVV10 as single points on VASP's structures and spins, with its own PAW files and its own energies of the elements. It then searched each for a lower electronic state, with the spin free and the atoms held. The structures, the band edges, any change in a larger supercell and any hydrogen-like estimate are taken from the first calculation, so those aren't checked.", "formation_energy_from_the_elements_in_mid_gap": {"VASP_eV": -0.82, "dft_eV": -0.83, "difference_as_percent": -2.0}, "search_by_charge": {"+1": "It found no state more than 0.05 eV lower."}}}, "HSE06": {"method": {"name": "HSE06 supercell at one k-point, with the atoms relaxed from where r²SCAN+rVV10 left them after a search in PBEsol, and corrected for its size, with r²SCAN+rVV10's changes of energy in a larger supercell of 96 atoms", "program": "Our DFT code, after the semilocal runs in VASP 6.6.1, with our own scripts for the search, the relaxations and the size correction", "known_error": "As it's run here, against 9 measured levels of interstitials (all in Si or Ge), this method was 0.13 eV off on average, or 12% of the gap (28% at worst), where guessing mid-gap is 26% off. Any that it didn't find in the gap (2) count as at its edge. That missed our pass mark, since it lacked over a fifth of the levels. It gave no value for 1 more. The tests of the method as it's run here weren't blind: the calculation, and our rules for which values count, were refined after results on those cases had been seen, though nothing was fitted to them."}, "values": {"host_band_gap_eV": 2.23, "stable_charges": [1, 0], "transition_levels": [{"charges": "+1/0", "rests_on": "a hydrogen-like model with r²SCAN's band mass", "above_valence_band_eV": 2.2, "below_conduction_band_eV": 0.03, "kind": "shallow donor"}]}}, "DD-RSH-CAM": {"method": {"name": "DD-RSH-CAM supercell at one k-point, with the atoms relaxed from where r²SCAN+rVV10 left them after a search in PBEsol, and corrected for its size, with r²SCAN+rVV10's changes of energy in a larger supercell of 96 atoms", "program": "Our DFT code, after the semilocal runs in VASP 6.6.1, with our own scripts for the search, the relaxations and the size correction", "known_error": "As it's run here, against 9 measured levels of interstitials (all in Si or Ge), this method was 0.23 eV off on average, or 20% of the gap (54% at worst), and mostly too high, where guessing mid-gap is 26% off. Any that it didn't find in the gap (2) count as at its edge. That missed our pass mark, since it lacked over a fifth of the levels. It gave no value for 1 more. The tests of the method as it's run here weren't blind: the calculation, and our rules for which values count, were refined after results on those cases had been seen, though nothing was fitted to them."}, "values": {"host_band_gap_eV": 2.81, "stable_charges": [1, 0], "transition_levels": [{"charges": "+1/0", "rests_on": "a hydrogen-like model with r²SCAN's band mass", "above_valence_band_eV": 2.78, "below_conduction_band_eV": 0.03, "kind": "shallow donor"}]}}}, "agreement": "The functionals r²SCAN+rVV10, HSE06 and DD-RSH-CAM agree that this defect can turn positive (a donor level), and that it is stable at a charge of +1 and 0. A level counts here however deep it is, and needn't dope the crystal. The one level that can be compared is (+1/0): r²SCAN+rVV10, HSE06 and DD-RSH-CAM make it shallow by the same hydrogen-like model, and differ by under 1% of the gap. These results aren't independent: the hybrids start from r²SCAN+rVV10's structures and spins, or from each other's, and try no other charge, and r²SCAN+rVV10 takes HSE06's band edges.", "formation_energy_from_the_elements_in_mid_gap": {"about": "The guest comes from its element at 0 K, and any atom that it replaces returns to its own, so no compound limits their chemical potentials. The Fermi level is in the middle of HSE06's gap, and each method has its own lowest charge there. The elements have r²SCAN's structures and magnetic orders in each method, but for weak moments and moves worth under 0.05 eV, and any change that r²SCAN found in a larger supercell is added in each. Unless it's noted otherwise, the r²SCAN and rev-vdW-DF2 values are VASP's, shifted by our DFT code's difference from it on single points in r²SCAN. The HSE06 value comes from the same code and supercells as its levels, with no dispersion forces. The rev-vdW-DF2 value comes from single points in VASP on r²SCAN's structures and spins, at each charge within 0.5 eV of the lowest in r²SCAN. HSE06's and rev-vdW-DF2's formation energies haven't been checked against measurements.", "r²SCAN+rVV10": {"program": "VASP, shifted towards our DFT code", "charge": 1, "energy_eV": -0.83}, "HSE06": {"program": "our DFT code", "charge": 1, "energy_eV": -0.35, "by_charge_with_fermi_level_at_valence_band_top_eV": {"+1": -1.47}}, "rev-vdW-DF2": {"program": "VASP, shifted towards our DFT code", "charge": 1, "energy_eV": -0.68}, "agreement": {"on_the_sign": "they agree", "spread_eV": 0.48, "spread_as_percent_of_the_mean_size": 77}}, "explaining_quantities": {"about": "These are for the first supercell, and the charges that came out stable, except those whose energy is only an estimate. Each functional relaxes from the last one's structure, and stops once it's predicted to gain under 8 meV more (16 in r²SCAN, after its first step), so distances may be a few hundredths of an Å off its own minimum, or still the last one's. One k-point can split bonds that should be equal, by as much as 6% for a soft centre in a narrow gap, and so a splitting of that size doesn't show a real distortion. A guest's move off its site may be false too. Orbitals are Kohn–Sham ones at the supercell's one k-point, which misses the band edges, and count from that functional's own valence-band top with no correction for the cell's charge, so they aren't transition levels. The nearest atoms needn't all be bonded.", "host_band_edges_on_r²SCAN+rVV10's_structure_with_the_mean_potentials_aligned": {"r²SCAN+rVV10": {"valence_band_top_eV": 0.0, "conduction_band_bottom_eV": 1.6}, "HSE06": {"valence_band_top_eV": -0.38, "conduction_band_bottom_eV": 1.85}}, "host_static_permittivity_in_r²SCAN_principal_values": [8.5, 8.5, 9.1], "r²SCAN+rVV10": {"moments_and_shares": "within VASP's atomic spheres", "by_charge": {"+1": {"no_atom_moved_in_this_functional": true, "nearest_atoms_Å": {"S": [2.82, 2.83, 2.83, 3.02, 3.03, 3.03], "Cd": [2.96, 2.96, 2.97, 3.34, 3.34, 3.35]}, "largest_move_of_a_host_atom_Å": 0.34, "the_cell's_moment_μB": 0, "highest_filled_orbital": {"eV": -0.21, "percent_on_the_guest": 0}, "lowest_empty_orbital": {"eV": 2.47, "percent_on_the_guest": 1}}}}, "HSE06": {"moments_and_shares": "Hirshfeld's and Voronoi's, in our DFT code", "by_charge": {"+1": {"no_atom_moved_in_this_functional": true, "nearest_atoms_Å": {"S": [2.82, 2.83, 2.83, 3.02, 3.03, 3.03], "Cd": [2.96, 2.96, 2.97, 3.34, 3.34, 3.35]}, "largest_move_of_a_host_atom_Å": 0.34, "the_cell's_moment_μB": 0, "highest_filled_orbital": {"eV": -0.22, "percent_on_the_guest": 0}, "lowest_empty_orbital": {"eV": 3.11, "percent_on_the_guest": 1}}}}, "DD-RSH-CAM": {"moments_and_shares": "Hirshfeld's and Voronoi's, in our DFT code", "by_charge": {"+1": {"no_atom_moved_in_this_functional": true, "nearest_atoms_Å": {"S": [2.82, 2.83, 2.83, 3.02, 3.03, 3.03], "Cd": [2.96, 2.96, 2.97, 3.34, 3.34, 3.35]}, "largest_move_of_a_host_atom_Å": 0.34, "the_cell's_moment_μB": 0, "highest_filled_orbital": {"eV": -0.23, "percent_on_the_guest": 0}, "lowest_empty_orbital": {"eV": 3.73, "percent_on_the_guest": 1}}}}}, "structure": {"host": {"relaxed_in": "r²SCAN+rVV10", "relaxed_by": "our DFT code", "cell": {"a": 4.144, "c": 6.736}, "sites": [["Cd", "2b", "1/3", "2/3", 0], ["S", "2b", "1/3", "2/3", 0.3768]], "starting_structure": "a measured one from the Crystallography Open Database"}, "defect_in_r²SCAN+rVV10": {"supercell_vectors_Å": [[8.287, 0.0, -6.736], [-4.144, 7.177, -6.736], [4.144, 7.177, 6.736]], "the_16_nearest_atoms_from_the_guest_by_charge_Å": {"+1": [["S", -2.12, -1.23, 1.4], ["S", 2.14, -1.22, 1.4], ["S", 0.0, 2.47, 1.39], ["Cd", 2.32, -1.36, -1.24], ["Cd", -0.01, 2.69, -1.25], ["Cd", -2.34, -1.36, -1.23], ["S", 2.03, 1.17, -1.91], ["S", -0.01, -2.36, -1.9], ["S", -2.04, 1.17, -1.9], ["Cd", -2.11, 1.24, 2.27], ["Cd", 0.02, -2.44, 2.28], ["Cd", 2.13, 1.24, 2.27], ["Cd", 4.11, 2.37, -1.1], ["Cd", -4.14, 2.36, -1.1], ["Cd", 0.0, -4.76, -1.1], ["S", 0.01, -4.8, 1.43]]}}}, "notes": {"on all the methods": ["Charges from +1 to −1 were calculated, in a supercell of 48 atoms whose images lie 10.7 Å apart. There, at one mean-value k-point, away from Γ, VASP relaxed 25 defect structures with PBEsol, and then, with r²SCAN+rVV10, the best at each charge that the defect held. A relaxation stops, often at its first step in the second functional, once it is predicted to gain under 4 meV more in the first or 8 meV in the second (16 after its first step), and that gain is counted. One that runs out of steps may have up to 50 meV left. The size correction (after Kumagai and Oba) uses a static permittivity of 8.5 to 9.1 by axis. Of the structures in PBEsol, 16 began from random places, at a charge of +1. An earlier best structure at each such charge was also relaxed further in PBEsol, towards a tolerance of 0.2 meV. Where PBEsol left other forms near the best there, the lowest few were relaxed in r²SCAN+rVV10 too. That stage found no clearly lower state that is counted.", "At a charge of +1, it has 6 S at 2.82 to 3.03 Å and 6 Cd at 2.96 to 3.35 Å.", "Only its likeliest places and some random ones were calculated, so a lower one may have been missed.", "A guest that takes a host atom's site, and leaves that atom between the others, can count as this defect too, but the search often misses such forms. The values aren't compared with those of the two as separate defects, which may cost less.", "Only the nearest neighbours are listed, so longer bonds may be left out.", "Every value leaves out spin–orbit coupling, which in r²SCAN+rVV10 hardly changes the host's gap.", "The host was relaxed with its symmetry kept. On a coarser k-mesh that both codes took, VASP's gap with the supercell's PAW files differs from our DFT code's in HSE06 by −0.007 eV (−0.3%), and in DD-RSH-CAM by +0.011 eV (+0.4%).", "DD-RSH-CAM's share of exact exchange comes from the electronic permittivity in r²SCAN, and wasn't made self-consistent. Fitted to the screening in the random-phase approximation on r²SCAN's bands, its inverse range is 1.25 Å⁻¹.", "The search can still miss a lower structure. In 91 settled defects of a random sample, twelve further random starting structures at each charge that they held lowered the least energy at some Fermi level by over 0.1 eV in 11, in r²SCAN's first supercell. The median of those falls was 0.4 eV (17% of the gap), and the largest 1.9 eV. Counting unstable charges too, 27 of 424 states fell by over 0.1 eV. This record's search had one more round than was tested there, and how often that still misses a structure wasn't measured.", "To scale any error here, 0.1 eV is 4.5% of this crystal's gap in HSE06. The tests and other runs of ours that the methods' notes cite mostly used earlier builds of the programs."], "on r²SCAN+rVV10": ["Aligned by the mean electrostatic potential, HSE06's valence-band top lies 0.38 eV below r²SCAN+rVV10's, and its conduction-band bottom 0.26 eV above r²SCAN+rVV10's, whose gap is 1.60 eV with the supercell's settings. Unless it is said below, a deep level stays put while those edges move, so its depth changes by that edge's shift.", "With r²SCAN+rVV10, VASP also relaxed the states that are stable or nearly so in a larger supercell, of 96 atoms whose images lie 13.5 Å apart, and corrected them likewise. That changed their energies by −0.02 eV at +1. The results include those changes, while the structures are the first cell's. Any other charge takes the change of the nearest one that was repeated. Counting from the valence-band top, the first cell alone gave (+1/0) shallow, about 0.03 eV from the conduction-band bottom by a hydrogen-like model.", "The level (+1/0) is shallow: no deeper state of its electron was found by a search that began in PBEsol, and a hydrogen-like model with a calculated band mass of 0.17 free-electron masses binds it by roughly 0.03 eV.", "The formation energies count from the elements at 0 K, and not from a real growth, since a compound that limits that is held out so that predictions can be checked on it. So they don't tell how readily the defect forms, and may be below zero."], "on HSE06": ["Our DFT code then relaxed the perfect cell and two of the defect's structures in HSE06, on the same lattice but without dispersion forces. The perfect cell's atoms hardly moved. The valence-band top and the gap of 2.23 eV are HSE06's by our DFT code for the crystal's own cell, whose atoms were relaxed likewise, but on a k-mesh and with its symmetry kept. That hardly changed the gap.", "At each structure's end our DFT code searched for a lower electronic state, with the net spin free. The atoms were held in that search, so it can miss a state that is lower only once they have moved. For the states that count it found none more than 0.03 eV lower.", "With r²SCAN+rVV10, VASP also relaxed the states that are stable or nearly so in a larger supercell, of 96 atoms whose images lie 13.5 Å apart, and corrected them likewise. That changed their energies by −0.02 eV at +1. HSE06 wasn't run in that cell, and its energies at those charges are given the same changes. Any other charge takes the change of the nearest one that was repeated.", "As the Fermi level rises through the gap, the defect's charge goes from +1 to 0. (+1/0) is shallow: no deeper state of its electron was found, and a hydrogen-like model with a calculated band mass of 0.17 free-electron masses binds it by roughly 0.03 eV. No negative state was found to be stable in the gap.", "Counting from the valence-band top, the study from r²SCAN+rVV10's energies, in the same gap, has (+1/0) shallow, about 0.03 eV from the conduction-band bottom by a hydrogen-like model.", "In HSE06 some of the charge is in a band at a charge of 0, so that state is left out.", "The defect's own relaxation in HSE06 gained 0.00 eV at +1.", "These further numbers aren't settled. A state at a charge of 0 isn't counted, since some of the charge is in a band. If it is counted, then by HSE06's own states, at +1 and 0, (+1/0) lies 0.62 eV inside the conduction band. The energy of so spread an electron depends on the cell. At its one k-point, the perfect crystal's lowest empty level lies 0.93 eV above the conduction-band bottom, and the electron gains up to 0.11 eV by exchange with itself.", "A shallow level's depth isn't the hybrid's own, since the model takes the mass and permittivity that the study in r²SCAN used."], "on DD-RSH-CAM": ["Our DFT code then relaxed the perfect cell and two of the defect's structures in DD-RSH-CAM, on the same lattice but without dispersion forces. The perfect cell's atoms hardly moved. The valence-band top and the gap of 2.81 eV are DD-RSH-CAM's by our DFT code for the crystal's own cell, whose atoms were relaxed likewise, but on a k-mesh and with its symmetry kept. That hardly changed the gap. DD-RSH-CAM's share of exact exchange falls from 100% at short range to 18% at long range, which is the inverse of the crystal's electronic permittivity, and is half way between at 0.4 Å.", "At each structure's end our DFT code searched for a lower electronic state, with the net spin free. The atoms were held in that search, so it can miss a state that is lower only once they have moved. For the states that count it found none more than 0.03 eV lower.", "With r²SCAN+rVV10, VASP also relaxed the states that are stable or nearly so in a larger supercell, of 96 atoms whose images lie 13.5 Å apart, and corrected them likewise. That changed their energies by −0.02 eV at +1. DD-RSH-CAM wasn't run in that cell, and its energies at those charges are given the same changes. Any other charge takes the change of the nearest one that was repeated.", "As the Fermi level rises through the gap, the defect's charge goes from +1 to 0. (+1/0) is shallow: no deeper state of its electron was found, and a hydrogen-like model with a calculated band mass of 0.17 free-electron masses binds it by roughly 0.03 eV. No negative state was found to be stable in the gap.", "Counting from the valence-band top, the study from r²SCAN+rVV10's energies, in HSE06's gap of 2.2 eV, has (+1/0) shallow, about 0.03 eV from the conduction-band bottom by a hydrogen-like model.", "In DD-RSH-CAM some of the charge is in a band at a charge of 0, so that state is left out.", "The defect's own relaxation in DD-RSH-CAM gained 0.00 eV at +1.", "These further numbers aren't settled. A state at a charge of 0 isn't counted, since some of the charge is in a band. If it is counted, then by DD-RSH-CAM's own states, at +1 and 0, (+1/0) lies 0.44 eV inside the conduction band. The energy of so spread an electron depends on the cell. At its one k-point, the perfect crystal's lowest empty level lies 0.98 eV above the conduction-band bottom, and the electron gains up to 0.31 eV by exchange with itself.", "A shallow level's depth isn't the hybrid's own, since the model takes the mass and permittivity that the study in r²SCAN used."]}, "run_times": ["HSE06 single point, with a search for lower states, in our DFT code (48 atoms): 164 s on 8 vCPUs (AMD EPYC).", "HSE06 relaxation, with a search for lower states, in our DFT code, 3 runs (48 to 49 atoms): 53 to 581 s each on 8 vCPUs (AMD EPYC, Intel Xeon).", "HSE06 band edges of the host in our DFT code (4 atoms): 5 s on 16 vCPUs (AMD EPYC).", "HSE06 relaxation of the host's own cell in our DFT code (4 atoms): 7 s on 8 vCPUs (AMD EPYC).", "DD-RSH-CAM single point, with a search for lower states, in our DFT code (48 atoms): 169 s on 8 vCPUs (AMD EPYC).", "DD-RSH-CAM relaxation, with a search for lower states, in our DFT code, 3 runs (48 to 49 atoms): 79 to 918 s each on 8 vCPUs (AMD EPYC, Intel Xeon).", "DD-RSH-CAM band edges of the host in our DFT code (4 atoms): 6 s on 16 vCPUs (AMD EPYC).", "DD-RSH-CAM relaxation of the host's own cell in our DFT code (4 atoms): 24 s on 8 vCPUs (Intel Xeon).", "HSE06 single point of a reference in our DFT code (1 atoms): 9 s on 8 vCPUs (AMD EPYC).", "r²SCAN+rVV10 single point, with a search for lower states, in our DFT code, 2 runs (48 to 49 atoms): 30 to 47 s each on 8 vCPUs (AMD EPYC, Intel Xeon).", "r²SCAN+rVV10 single point of a reference in our DFT code (1 atoms): 4 s on 8 vCPUs (AMD EPYC)."]}